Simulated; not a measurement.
{"formula": "CsK2V3F12", "space_group": "P-1", "property": "band gap", "method": {"name": "HSE06, without phonons or spin–orbit coupling", "program": "dft", "known_error": "In our tests on 44 magnetic insulators of 3d metals, HSE06 missed the measured gap, mostly an edge of absorption, by 0.7 eV on average, and was usually too wide."}, "notes": ["The least direct gap is taken within one spin.", "Excitations within a partly filled d shell can absorb light far below this gap.", "Coordinates of k are in the reciprocal axes of the conventional cell.", "The remaining notes are on the crystal's structure and ground state.", "The crystal's structure is within 0.1 Å of space group C2/m.", "r²SCAN+U can choose the wrong magnetic order, or give one to a crystal that really has none.", "With a U, an order of the d orbitals can distort a crystal far more than it really does."], "caution": "The crystal's structure or ground state is in some doubt; see the notes after the results.", "values": {"band_gap_eV": 3.32, "gap_type": "indirect, but nearly direct", "valence_top_at": "zone-boundary point k = (0.5, 0, 0)", "conduction_bottom_at": "Γ", "least_direct_gap_eV": 3.33, "least_direct_gap_at": "zone-boundary point k = (0.5, 0, 0)", "sizes_of_the_largest_moments_within_atomic_spheres_μB": {"V": 1.53}}, "structure": {"cell": {"a": 7.308, "b": 7.479, "c": 7.485, "alpha": 60.04, "beta": 65.3, "gamma": 65.28}, "sites": [["Cs", "1a", 0, 0, 0], ["K", "2i", 0.0892, 0.676, 0.6734], ["V", "1d", 0.5, 0, 0], ["V", "1e", 0.5, 0.5, 0], ["V", "1f", 0.5, 0, 0.5], ["F", "2i", 0.2128, 0.028, 0.5557], ["F", "2i", 0.2138, 0.5556, 0.0266], ["F", "2i", 0.2261, 0.122, 0.1252], ["F", "2i", 0.427, 0.1014, 0.7349], ["F", "2i", 0.4277, 0.7246, 0.0994], ["F", "2i", 0.4648, 0.297, 0.3071]], "relaxed_in": "r²SCAN+U (U = 1 eV on V)", "starting_structure": "a calculated one from the Alexandria database"}, "ground_state": {"method": "r²SCAN+U", "program": "dft", "energy_above_hull_meV_per_atom": 45, "band_gap_eV": 1.69, "magnetic_order": "ferromagnetic", "kind_of_order_is_decided_in_this_method": false}, "notes_on_the_results": {"notes": ["Both edges belong to the majority spin.", "The remaining notes are on the crystal's structure and ground state.", "The crystal's relaxation moved far from the starting structure.", "The crystal's relaxation began in space group R-3m with 18 atoms in the primitive cell, and didn't keep that symmetry.", "The magnetic order is undecided, since an order that lay near or below parallel spins in rougher runs has no final run on this structure."]}, "run_times": {"this_property": ["HSE06 single point with band energies (18 atoms, 3×3×3 k-mesh, bands at 8 k-points, spin-polarised): 1.9 min on 16 vCPUs (Intel Xeon)."]}}